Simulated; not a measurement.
{"material": "amorphous Si₈₁Al₁₂B₇ oxide", "nominal_atomic_percent": {"Al": 4.13, "B": 2.41, "O": 65.58, "Si": 27.88}, "how_its_cells_were_made": "The learned potential PET-MAD-S 1.6 cooled 6 melts of about 99 atoms (starting temperature 4300 to 4500 K) at 120 K/ps, with its pressure corrected to DFT's, to 45% of their starting temperature, and then to 300 K in a few ps. VASP, in r²SCAN+rVV10 without spin, then relaxed each glass's atoms and volume at 0 K. Springs kept the hot anions from pairing. So fast a quench leaves more disorder than a real glass has, and the composition may really crystallise or unmix.", "cells": 6, "density": {"method": "The volume that VASP's r²SCAN+rVV10 gave after the learned potential's quench.", "known_error": "It was 4% from the measured density (root mean square) in 45 oxide glasses and dense films.", "caution": "Some of these results are doubtful; see the notes after them.", "g_per_cm3": 2.19, "notes_on_the_results": {"caution": ["In cell 4, 9.7% of the volume lies over 2.2 Å from any atom, where another cell of this glass has 3%. Such holes can put the density, the conductivity and the dielectric constants far under a dense film's."]}}, "thermal_conductivity": {"method": "Calculated by the harmonic theory of Allen and Feldman, in r²SCAN+rVV10 without spin, by our plane-wave PAW DFT code. That relaxed each cell's atoms again at its volume, to 0.003 eV/Å, and found its force constants by perturbation theory, at 500 eV and Γ. They were interpolated to 4×4×4 wavevectors, with the long-ranged forces of the Born charges. A mode's diffusivity sums its couplings to the others by the heat flux, and we gave that sum's delta function a Gaussian's standard deviation of 1.5 to 1.6 meV, which is four spacings of the lower half of the modes. The modes have Bose–Einstein statistics, and the structure is frozen at every temperature. Anharmonicity, the long free paths of sound waves, any electrons' heat and a film's interfaces are left out.", "known_error": "It usually reads low, and it failed its check on films. For about 55 bulk oxide glasses at room temperature, it gave a median 0.8 of the measured value, and 0.65 to 1.1 for eight in ten. About a quarter of those were measured as diffusivities, which we multiplied by our own heat capacities. For 19 oxide and nitride films the median was 0.8 too, but that range was 0.5 to 1.6, and it predicted the changes between one laboratory's films no better than assuming none. In–Zn and In–Ga–Zn oxides read 0.45 to 0.75, and no oxide of Hf or Zr could be checked. Other temperatures are nearly unchecked, and the cold values can be much lower still, as Si₃N₄'s was at 100 K.", "numerical_tests": "In tests on three to fourteen oxide cells each, other k-points, a higher cutoff or HSE06 moved the value at 300 K by under 2%. Twice the atoms moved Al₂O₃'s by 2%, and SiO₂'s by −1 ± 8%. VASP's force constants, with our own sum, agreed within 3% in two cells.", "at_300_k_w_per_m_k": 0.891, "its_standard_error_over_the_cells": 0.02, "by_cell_at_300_k_w_per_m_k": {"1": 0.833, "2": 0.861, "3": 0.934, "4": 0.849, "5": 0.912, "6": 0.961}, "thermal_diffusivity_at_300_k_mm2_per_s": 0.544, "by_temperature_w_per_m_k": {"100 K": 0.446, "150 K": 0.618, "200 K": 0.738, "250 K": 0.825, "300 K": 0.891, "400 K": 0.983, "500 K": 1.04, "600 K": 1.08}}, "minimum_thermal_conductivity": {"method": "Cahill and Pohl's formula, for comparison, with the speeds of sound from Voigt's averages of VASP's r²SCAN+rVV10 elastic constants. For those a learned potential proposed how the ions follow a strain.", "known_error": "For about 75 oxides and nitrides, the value at 300 K was a median 1.0 times the measured one, and 0.7 to 1.6 for eight in ten. Such cells' Young's moduli average about a fifth under the measured ones, so the speeds are probably a tenth low.", "longitudinal_and_transverse_speeds_km_per_s": [5.62, 3.41], "at_300_k_w_per_m_k": 1.0, "at_high_temperature_w_per_m_k": 1.1}, "thermodynamics": {"method": "Our harmonic sums over the same r²SCAN+rVV10 modes of our DFT code, at constant volume.", "known_error": "They weren't checked against measurements. They leave out anharmonicity, expansion, the glass transition and the configurational entropy.", "heat_capacity_j_per_g_k": {"100 K": 0.267, "150 K": 0.419, "200 K": 0.547, "250 K": 0.656, "300 K": 0.747, "400 K": 0.888, "500 K": 0.985, "600 K": 1.05}, "vibrational_entropy_at_300_k_j_per_k_and_mole_of_atoms": 14.2, "zero_point_energy_mev_per_atom": 105.0}, "vibrations": {"method": "Our sums over the same harmonic r²SCAN+rVV10 modes and Allen–Feldman diffusivities of our DFT code, with the cells pooled. A participation ratio is 1 where all atoms share a mode's energy equally.", "known_error": "They weren't checked against measurements. In four cells of various glasses, VASP's wavenumbers agreed within about 5 cm⁻¹ (root mean square). So small a cell describes the lowest band poorly, and overstates a localised mode's participation ratio.", "columns": ["per cent of the modes", "their mean diffusivity in mm²/s", "per cent of the conductivity at 300 K", "their mean participation ratio at Γ", "per cent of the infrared intensity at Γ, by the Born charges of every cell"], "by_wavenumber_per_cm": {"0 to 100": [6.2, 0.962, 18.5, 0.48, 0.0], "100 to 200": [11.2, 0.819, 27.2, 0.5, 0.2], "200 to 300": [11.9, 0.62, 20.4, 0.47, 1.1], "300 to 400": [13.3, 0.455, 15.0, 0.48, 3.8], "400 to 500": [11.1, 0.325, 7.8, 0.45, 9.9], "500 to 600": [5.3, 0.296, 2.8, 0.39, 2.9], "600 to 700": [5.4, 0.377, 3.0, 0.32, 3.3], "700 to 800": [7.1, 0.318, 2.6, 0.31, 5.7], "800 to 900": [6.6, 0.153, 1.0, 0.22, 5.9], "900 to 1000": [2.7, 0.033, 0.1, 0.08, 5.3], "1000 to 1100": [7.9, 0.15, 0.6, 0.18, 37.8], "1100 to 1200": [7.2, 0.263, 0.7, 0.22, 15.4], "1200 to 1300": [2.8, 0.241, 0.2, 0.13, 3.5], "1300 to 1400": [0.5, 0.12, 0.0, 0.04, 1.8], "1400 to 1500": [0.7, 0.061, 0.0, 0.03, 3.1], "1600 to 1700": [0.1, 0.043, 0.0, 0.02, 0.3]}}, "dielectric_response": {"method": "Perturbation theory in r²SCAN+rVV10 by our DFT code, on a shifted 2×2×2 mesh, with the ions' part from the harmonic modes at Γ. One soft mode can dominate that part in a cell, so these are medians over every cell.", "known_error": "These weren't themselves checked against measurements. In 356 oxide cells both constants were a median 2% above those of a method in VASP, whose static constant erred by about 25% against measured oxides. That one was 1.6 to 1.8 times too high for five of nine films with much La or Zr, and only 0.4 to 0.6 of the four highest measured constants, those of Nb₂O₅, SrTa₂O₆, LaLuO₃ and a bismuth borate.", "electronic_dielectric_constant": 2.13, "static_dielectric_constant": 3.91, "mean_born_charges_e": {"Al": 2.59, "B": 2.17, "O": -1.6, "Si": 3.18}}, "run_times": ["r²SCAN+rVV10 relaxation, perturbation theory with a field and Allen–Feldman sums in our DFT code, 6 runs (99 to 101 atoms): 368 to 516 s each on 16 vCPUs (AMD EPYC)."]}